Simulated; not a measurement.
{"property": "how strain changes a point defect's energies", "host": "B2 RuAl", "formula": "RuAl", "defect": "a vacancy of Ru", "symbol": "v_Ru", "method": "Plane-wave PAW DFT, in a supercell of 128 sites with 6×6×6 k-points, Methfessel–Paxton smearing of 0.2 eV and the defect's own symmetry, at 0 K and without vibrations, dispersion or spin–orbit coupling. It started on that site and was rattled and relaxed, and no other site was searched. PBEsol relaxed the atoms to 0.005 eV/Å without strain, and to 0.01 at each strain of the series. r²SCAN and RPBE each moved the atoms again, without strain. Each method has its own lattice and elastic constants, and its cutoff's middle is 390 eV in PBEsol, 450 eV in r²SCAN and 390 eV in RPBE. Each relaxed cell was searched for lower electronic states of that symmetry. A strained one starts from the unstrained structure and magnetic order, so another form may come lower under strain. Dipoles come from the stress less the perfect supercell's, averaged over the defect's own symmetry.", "known_error": "On about 4×4×4 k-points the main method (PBEsol, or RPBE in Fe, Co and Ni) missed 63 measured volumes of solutes and vacancies in elemental metals by just over 25% of their mean size on average, with every clear sign right, which narrowly fails a mark that was set beforehand. It was worst in iron and for both vacancies that were checked, whose contractions came out about twice the measured ones. No compound was checked. The series' departures from straight lines depend on the k-mesh, and are unsure.", "definitions": "Strain and stress are positive in tension. The conventional cell's a lies along x and its b in the plane of x and y, and tensors are listed as xx, yy, zz, yz, xz and xy. The elastic dipole is minus the formation energy's slope in the strain, with the atoms' chemical potentials fixed. The relaxation volume is that energy's slope in the pressure, where 1 Å³ is 6.24 meV/GPa. It's the crystal's change of volume at a fixed number of sites. An atom's listed neighbours are only its nearest, and may leave out bonds that are over about a tenth longer. So these volumes and the series leave out the new site that a vacancy's atom may take elsewhere, which its formation volume and enthalpy would include. Under biaxial strain the crystal is a film on the named plane with a free face, and under uniaxial stress a bar along the named direction with free sides, both by linear elasticity.", "notes": [], "host_crystal": {"space_group": "Pm-3m", "a_b_c_Å": {"PBEsol": [2.976, 2.976, 2.976], "r²SCAN": [2.983, 2.983, 2.983], "RPBE": [3.021, 3.021, 3.021]}, "volume_per_atom_Å3": {"PBEsol": 13.18, "r²SCAN": 13.27, "RPBE": 13.79}, "bulk_modulus_GPa": {"PBEsol": 219, "r²SCAN": 221, "RPBE": 194}, "elastic_constants_in_PBEsol_GPa": {"C11": 337, "C12": 160, "C44": 136}}, "structure_in_PBEsol": {"point_group_within_0.04_Å": "m-3m", "in_words": "A site of Ru, which in the perfect crystal has 8 neighbours at a mean 2.58 Å, is empty, with 8 Al at 2.57 Å from its middle.", "nearest_atoms_Å": ["Al 1.49 1.49 1.49", "Al -1.49 1.49 1.49", "Al 1.49 1.49 -1.49", "Al -1.49 1.49 -1.49", "Al 1.49 -1.49 1.49", "Al -1.49 -1.49 -1.49", "Al -1.49 -1.49 1.49", "Al 1.49 -1.49 -1.49"]}, "elastic_dipole_eV": {"PBEsol": [-2.6, -2.6, -2.6, 0.0, 0.0, 0.0], "r²SCAN": [-2.0, -2.0, -2.0, 0.0, 0.0, 0.0], "RPBE": [-2.3, -2.3, -2.3, 0.0, 0.0, 0.0]}, "relaxation_volume_Å3": {"PBEsol": -1.9, "r²SCAN": -1.5, "RPBE": -1.9}, "slopes_of_the_formation_energy": {"meV_per_%_of_biaxial_strain": {"(0 0 1)": {"PBEsol": 27, "r²SCAN": 22, "RPBE": 24}}, "meV_per_%_of_strain_under_uniaxial_stress": {"[1 0 0]": {"PBEsol": 9, "r²SCAN": 7, "RPBE": 8}}}, "agreement_of_the_methods": "Each of the defect's volumes and slopes has 3 methods. Of the 3 that aren't close to zero, they agree on every sign, and their range is a median 19% of the largest size.", "series_in_PBEsol": {"hydrostatic_pressure": {"volume_change_%": [-1.5, 0.0, 1.5], "pressure_GPa": [3.41, 0.0, -3.17], "defect": {"change_in_formation_energy_meV": [-45, 0, 33], "mean_distance_from_an_empty_site_of_Ru_to_its_neighbours_Å": [2.551, 2.573, 2.595]}}, "biaxial_strain_on_(0 0 1)": {"strain_%": [-2.0, -1.0, 0.0, 1.0, 2.0], "stress_GPa": [-7.35, -3.56, 0.0, 3.35, 6.53], "volume_change_per_unit_strain": 1.05, "defect": {"change_in_formation_energy_meV": [-96, -37, 0, 18, 20], "mean_distance_from_an_empty_site_of_Ru_to_its_neighbours_Å": [2.542, 2.557, 2.573, 2.588, 2.604]}}, "uniaxial_stress_along_[1 0 0]": {"strain_%": [-1.0, 0.0, 1.0], "stress_GPa": [-2.4, 0.0, 2.28], "volume_change_per_unit_strain": 0.36, "defect": {"change_in_formation_energy_meV": [-13, 0, 6], "mean_distance_from_an_empty_site_of_Ru_to_its_neighbours_Å": [2.568, 2.573, 2.578]}}}, "run_times": ["PBEsol relaxation, in the DFT code (127 atoms): 20 s on 32 vCPUs (AMD EPYC).", "PBEsol relaxation and search for lower states of the perfect supercell, in the DFT code (128 atoms): 69 s on 32 vCPUs (AMD EPYC).", "PBEsol relaxation and search for lower states, in the DFT code (127 atoms): 306 s on 32 vCPUs (AMD EPYC).", "PBEsol relaxations and searches for lower states under strain of the perfect supercell, in the DFT code, 3 runs (128 atoms): 167 to 805 s each on 32 vCPUs (AMD EPYC).", "PBEsol relaxations and searches for lower states under strain, in the DFT code, 3 runs (127 atoms): 534 to 1,211 s each on 32 vCPUs (AMD EPYC).", "r²SCAN relaxation and search for lower states of the perfect supercell, in the DFT code (128 atoms): 114 s on 32 vCPUs (AMD EPYC).", "r²SCAN relaxation and search for lower states, in the DFT code (127 atoms): 580 s on 32 vCPUs (AMD EPYC).", "RPBE relaxation and search for lower states of the perfect supercell, in the DFT code (128 atoms): 80 s on 32 vCPUs (AMD EPYC).", "RPBE relaxation and search for lower states, in the DFT code (127 atoms): 272 s on 32 vCPUs (AMD EPYC)."]}